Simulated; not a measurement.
{"formula": "Zr6Ni16Si7", "space_group": "Fm-3m", "property": "optical response and colour of a metal", "method": {"name": "r²SCAN", "program": "dft", "known_error": "In our tests on 21 metals, its reflectance near 633 nm missed the measured one by 4 percentage points in the median, but by 19 to 28 in copper, TiN and AuAl₂, and in an earlier test by 38 in VN."}, "notes": ["The spectrum is that of independent particles, without local fields or spin–orbit coupling. The free electrons' damping isn't calculated, but taken as 0.1 eV. The transitions between bands are smeared by 0.1 eV, and their lifetimes, which would smooth peaks and dips, are left out.", "A reflectance is a flat surface's at normal incidence, and the colour is that of its mirror reflection in daylight. They and ε are means over polarisations. The film is free-standing and has that mean ε, and the sunlight is AM1.5G. The sphere is far smaller than the wavelength, and a value for a range is a mean over photon energy.", "The lowest plasmon is taken as the first energy at which ε₁ rises through zero with an ε₂ under 2, or under 5 if that zero is sharp. The strongest peak of energy loss can lie far higher. Over 8 eV ε₁ often grazes zero, so the plasmon can be many eV wide, and another zero could have counted. Its energy hasn't been tested against measurement."], "structure": {"cell": {"a": 11.389}, "sites": [["Zr", "24e", 0.2921, 0, 0], ["Ni", "32f", 0.1184, 0.1184, 0.1184], ["Ni", "32f", 0.3305, 0.3305, 0.3305], ["Si", "4a", 0, 0, 0], ["Si", "24d", 0, 0.25, 0.25]], "relaxed_in": "r²SCAN", "starting_structure": "a calculated one from the Materials Project"}, "values": {"unscreened_plasma_energy_of_free_electrons_eV": 1.98, "lowest_plasmon_eV": 18.73, "interband_onset_eV": null, "reflectance_percent": {"450 nm": 49, "550 nm": 55, "633 nm": 55, "650 nm": 54}, "permittivity_at_633_nm": {"ε1": 4.4, "ε2": 25}, "interband_ε2": {"0.5 eV": 106, "0.75 eV": 56, "1 eV": 35, "1.25 eV": 20, "1.5 eV": 19, "2 eV": 26, "3 eV": 15, "5 eV": 7.6}, "colour_CIELAB": {"L*": 79, "a*": -1, "b*": 6, "C*": 6}, "sunlight_absorbed_by_an_opaque_piece_percent": 43, "daylight_through_a_10_nm_film_percent": 21, "absorption_of_a_small_sphere_in_water_um2_per_um3": {"400 to 700 nm": 14, "700 to 1350 nm": 5.8}, "mean_interband_ε2_from_800_to_2500_nm": 41}, "ground_state": {"method": "r²SCAN", "program": "dft", "energy_above_hull_meV_per_atom": 0, "magnetic_order": "none"}, "notes_on_the_results": {"notes": ["The DFT code found the electrons' ground state again for the spectrum, with its own PAW datasets, at the structure that an earlier build had relaxed. The spectrum's ε₁ includes, at each photon energy, the part from the empty bands above those that are summed, and from the atoms' cores where their datasets allow that.", "The mean ε₁ first rises through zero at 0.20 eV, but with an ε₂ of 241 that is too damped to count as a plasmon. The lowest zero that is sharp, or has little loss, is the plasmon at 18.73 eV.", "Up to 8 eV, the mean ε₂ of the transitions between bands has a local peak of 25 at 2.0 eV. It is already over 1 at 0.3 eV, the lowest energy that is looked at, so no onset is given. A clear window, in which it stays under 1 just above the plasmon, is looked for only where the plasmon lies under 5 eV.", "Between 0.5 and 5 eV, a small sphere of it in water absorbs with its most prominent peak at 1.52 eV, where its cross-section for each volume is 7.9 μm² per μm³ and ε is 3.0 + 18i. By 5 eV that cross-section has risen further, to 57. The sphere's plasmon needs ε₁ near −3.5 and a small ε₂."]}, "run_times": {"this_property": ["r²SCAN single point with independent-particle optics (29 atoms, 6×6×6 k-mesh, 228 empty bands, k·p interpolation between the k-points): 1.7 min on 16 vCPUs (Intel Xeon)."]}}